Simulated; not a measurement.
{"formula": "YAu3", "space_group": "P6_3/mmc", "property": "electric field gradients and quadrupole couplings", "method": {"name": "r²SCAN", "program": "dft", "known_error": "These runs use's own PAW data, which differ from the ground state's."}, "notes": ["The gradients are for atoms at rest. Vzz is the tensor's principal value of largest size. A coupling is the size of eQVzz/h, for the isotope's tabulated quadrupole moment Q (Stone, IAEA, INDC(NDS)-0833, 2021).", "Spin–orbit coupling is left out, which can move the gradients at and beside Au. In our tests it moved some heavy elements' by next to nothing, and Bi's in Bi₂Se₃ by over half."], "caution": "Some of these results are doubtful; see the notes after them.", "values": {"sites": {"Y": {"Vzz_1e21_V_per_m2": -2.41, "asymmetry": 0.0}, "Au": {"Vzz_1e21_V_per_m2": -8.88, "asymmetry": 0.53, "Vzz_axis": "along c", "isotope": "197Au", "quadrupole_coupling_size_MHz": 117, "highest_NQR_line_MHz": 61.4}}}, "structure": {"cell": {"a": 6.227, "c": 4.779}, "sites": [["Y", "2c", "1/3", "2/3", 0.25], ["Au", "6h", 0.8402, 0.6804, 0.25]], "relaxed_in": "r²SCAN", "starting_structure": "a calculated one from the Alexandria database"}, "ground_state": {"method": "r²SCAN", "program": "dft", "energy_above_hull_meV_per_atom": 36, "magnetic_order": "none"}, "notes_on_the_results": {"notes": ["By Löwdin's projections in the DFT code, Au's d orbitals hold 9.68 electrons, and dxy + dx²−y² − (dxz + dyz)/2 − dz² is +0.01, with z along the axis of Vzz. These counts move charge from anions to cations, so they compare only between sites with like neighbours, and to about 0.03 electron. A positive imbalance makes Vzz more positive, but uneven p orbitals, which aren't counted, often outweigh it.", "The gradient at Au is less sure than the known error says. Those of linear gold(I) were 11 to 38% too small, and those of square-planar gold(III) up to 1.9 mm/s off, most of all where the measured one is near zero.", "At Y, a coarser mesh of k-points may change the gradient by up to a quarter, or by 0.04 × 10²¹ V/m² where it is small.", "The remaining notes are on the crystal's structure and ground state.", "The crystal lies 36 meV per atom above another structure of this formula, one from the Materials Project in space group Pmmn."]}, "run_times": {"this_property": ["r²SCAN single point with electric field gradients (8 atoms, 2,873 k-points): 71 s on 4 vCPUs (Intel Xeon).", "r²SCAN single point with electric field gradients on a coarser k-mesh as a check (8 atoms, 1,300 k-points): 32 s on 4 vCPUs (Intel Xeon).", "r²SCAN single point (8 atoms, 640 k-points): 33 s on 4 vCPUs (Intel Xeon).", "Together these used 9.1 vCPU-minutes."]}}